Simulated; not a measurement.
{"formula": "C2H8NNaO6P2", "space_group": "P-1", "property": "point defect", "of": {"defect": "O vacancy", "site_is_one_of": [["O", "2i", 0.1703, 0.8855, 0.8591], ["O", "2i", 0.2413, 0.4721, 0.6332], ["O", "2i", 0.2728, 0.8823, 0.6045], ["O", "2i", 0.3138, 0.5941, 0.2754], ["O", "2i", 0.3485, 0.2223, 0.4852], ["O", "2i", 0.3742, 0.9749, 0.1481]]}, "method": {"name": "r²SCAN+rVV10 supercell at one k-point, searched from several starting structures in PBEsol, corrected for its size, and set against HSE06's band edges", "program": "VASP 6.6.1, with our DFT code for the band edges and the permittivity, and pydefect 0.10.1 for the correction", "known_error": "Seven anion vacancies' levels were 0.6 eV from measured ones on average; formation energies were 0.5 eV off for Schottky and Frenkel pairs, nearly all in halides, and a like calculation of neutral oxygen vacancies was 0.8 eV off."}, "notes": ["Charges from +4 to 0 were calculated, in a supercell of 120 atoms whose images lie 10.5 Å apart. There, at one mean-value k-point, away from Γ, VASP relaxed 14 defect structures with PBEsol, and then, with r²SCAN+rVV10, the best at each charge that the defect held. A relaxation stops, often at its first step in the second functional, once it is predicted to gain under 4 meV more in the first or 8 meV in the second, and that gain is counted. One that runs out of steps may have up to 50 meV left. The size correction (after Kumagai and Oba) uses a static permittivity of 3.8 to 5.0 by axis. Of the six sites that O has, only three were calculated.", "The remaining notes are on the crystal's structure and ground state.", "The gap in r²SCAN+rVV10 is typically 20 to 30% too narrow, by our tests."], "caution": "Some of these results are doubtful; see the notes after them.", "values": {"stable_charges": null, "transition_levels": null, "formation_energy_with_fermi_level_at_valence_band_top_eV": null, "formation_energy_with_fermi_level_in_mid_gap_eV": null}, "structure": {"cell": {"a": 5.502, "b": 7.965, "c": 8.99, "alpha": 98.56, "beta": 101.96, "gamma": 101.45}, "sites": [["Na", "2i", 0.0506, 0.3711, 0.3499], ["C", "2i", 0.2536, 0.1966, 0.7687], ["C", "2i", 0.3002, 0.2928, 0.9362], ["P", "2i", 0.3483, 0.9878, 0.7675], ["P", "2i", 0.4044, 0.3437, 0.6532], ["O", "2i", 0.1703, 0.8855, 0.8591], ["O", "2i", 0.2413, 0.4721, 0.6332], ["O", "2i", 0.2728, 0.8823, 0.6045], ["O", "2i", 0.3138, 0.5941, 0.2754], ["O", "2i", 0.3485, 0.2223, 0.4852], ["O", "2i", 0.3742, 0.9749, 0.1481], ["N", "2i", 0.028, 0.844, 0.3009], ["H", "2i", 0.0824, 0.8962, 0.4183], ["H", "2i", 0.0983, 0.7314, 0.289], ["H", "2i", 0.1316, 0.9254, 0.2441], ["H", "2i", 0.23, 0.4118, 0.9389], ["H", "2i", 0.2014, 0.2111, 1.0031], ["H", "2i", 0.2473, 0.9162, 0.9757], ["H", "2i", 0.4998, 0.188, 0.4549], ["H", "2i", 0.5033, 0.328, 0.9927]], "relaxed_in": "r²SCAN+rVV10", "starting_structure": "a measured one from the Crystallography Open Database"}, "ground_state": {"method": "r²SCAN+rVV10", "program": "our DFT code", "energy_above_hull_meV_per_atom": 82, "magnetic_order": "none"}, "notes_on_the_results": {"notes": ["The band edges are HSE06's, by our DFT code, 7.2 eV apart. Aligned by the mean electrostatic potential, HSE06's valence-band top lies 0.71 eV below r²SCAN+rVV10's, and its conduction-band bottom 0.42 eV above r²SCAN+rVV10's, whose gap is 6.10 eV with the supercell's settings. Unless it is said below, a deep level stays put while those edges move, so its depth changes by that edge's shift.", "The defect's levels aren't settled, since at a charge of +4 a run didn't finish or didn't settle.", "The study goes on without counting those runs of the defect, so none of the numbers below is settled. The perfect crystal itself may gain by the distortion that one of the defect's states sets off. As the Fermi level rises through the gap, the defect's charge goes from +3 to +2, then +1, then 0. (+3/+2) isn't settled: it comes out 0.11 eV above the valence-band top and 7.11 eV below the conduction-band bottom, but would move towards the trapped electron's level by as much as that one is too deep. The crossing (+4/+2) doesn't depend on that, and lies -0.11 eV above the valence-band top. (+2/+1) lies 1.69 eV above the valence-band top and 5.54 eV below the conduction-band bottom. (+1/0) lies 2.23 eV above the valence-band top and 5.00 eV below the conduction-band bottom.", "At a charge of +2, one O atom nearby moves 2.2 Å, into the empty site (so that the vacancy is then on that atom's site), and then has 1 P at 1.48 Å. At a charge of +1, with one unpaired electron and 90% of the atoms' spin on one P, two O and one C, its nearest P (at first 1.50 Å away) moves about 0.05 Å outwards. At a charge of +4, one O atom nearby moves 2.3 Å, into the empty site (so that the vacancy is then on that atom's site), and then has 1 P at 1.48 Å, and one H and one O have formed a bond of 0.97 Å. At a charge of 0, its nearest P (at first 1.50 Å away) moves about 0.2 Å inwards. At a charge of +3 the defect has the trapped electron. 31% of its orbital is on one P, with 47% in all on two O and 13% on one C nearby. The P's 2 bonds to O, of 1.47 Å, lengthen by between 0.02 and 0.05 Å, and its bond to C, of 1.83 Å, lengthens by 0.04 Å. The P moves 0.40 Å out of the plane of those three.", "Formation energy, not settled: 1.52 eV with the Fermi level in mid-gap (−2.52 eV at the valence-band top and 1.52 eV at the conduction-band bottom), with a chemical potential, counted from the element at 0 K, of −3.23 eV for O, in equilibrium with elemental C, N₂ gas at 1000 K and 1 bar, elemental P, solid CH₄ from the Materials Project and solid (NH₄)₄P₄O₁₂ from the Materials Project. By these energies the crystal can't form from H₂, N₂ and O₂ at 1000 K and 1 bar (−0.71 eV for H, −1.03 eV for N and −1.10 eV for O), so, of the growths that its competing phases allow, the one that needs the least of those gases is taken, whether or not it is the best. Under the conditions that favour it least, it costs 0.38 eV more. Where the energy is below zero, the defect would form until it had moved the Fermi level. These energies put the crystal 82 meV per atom above its competing phases of other formulas, so it is taken as level with them, which narrows the chemical potentials' range or fixes them.", "At a charge of +1 the defect can capture an electron from the conduction-band bottom, which frees 5.00 eV. Its luminescence isn't settled, since its levels aren't, so these numbers are only for information. The atoms then move, by 2.9 amu^½ Å in mass-weighted distance, and give 1.55 eV to phonons, so the emission peaks at 3.45 eV. Of that relaxation, 0.34 eV is the correction for the cell's size, mostly for the ions' polarisation beyond it. The motion and its forces are only those within the cell. By the forces that set off that motion, the phonons' mean energy is 109 meV, and so the Huang–Rhys factor is 14. That makes the band 0.97 eV wide at half its height in the cold, and 0.98 eV at 300 K. The two states' parabolas cross 1.9 eV up, which is the classical barrier to capture without light. Any error in HSE06's gap passes into these energies.", "At a charge of +4 at least one starting structure didn't settle, or rearranged the whole cell, and is left out. It didn't settle on every site, so a lower one may have been missed. No run was made at a negative charge, since the search stops where PBEsol shows no level of the defect's own for more electrons, so such a state isn't ruled out.", "At a charge of +2 and +4 the vacancy has moved from the site that is named to a neighbouring one, which may be of another kind. Only the nearest neighbours are listed, so longer bonds may be left out."]}, "run_times": {"this_property": ["Our DFT code, r²SCAN single point, 2 runs (40 atoms): 6 s (24 k-points) and 15 s (112 k-points) on 16 vCPUs (AMD EPYC).", "Our DFT code, r²SCAN single point with band energies, 2 runs (40 atoms, 24 k-points): 11 s (bands at 15 k-points) and 19 s (bands at 112 k-points) on 16 vCPUs (AMD EPYC).", "Our DFT code, HSE06 single point with band energies (40 atoms, 16 k-points, bands at 1 k-point): 1.8 min on 16 vCPUs (AMD EPYC).", "Our DFT code, r²SCAN single point with band energies (40 atoms, 72 k-points, bands at 4 k-points): 13 s on 16 vCPUs (AMD EPYC).", "Our DFT code, r²SCAN DFPT Γ-point phonons, permittivity and Born charges with their ground state (40 atoms, 24 k-points, further k-points of its own for the field's response): 93 s on 16 vCPUs (AMD EPYC).", "pydefect, finite-size charge corrections, 31 runs: 2 to 11 s each on 4 vCPUs, summing to 1.7 min.", "Its runs, timed or not, include those on the perfect crystal, and any on an element, but not those behind its hull of competing phases."]}}